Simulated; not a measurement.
{"material": "amorphous Si₅₁B₄₉ oxide", "nominal_atomic_percent": {"B": 17.79, "O": 63.7, "Si": 18.51}, "how_its_cells_were_made": "The learned potential PET-MAD-S 1.6 cooled 6 melts of about 101 atoms (starting temperature 4200 to 4500 K) at 110 to 120 K/ps, with its pressure corrected to DFT's, to 45% of their starting temperature, and then to 300 K in a few ps. VASP, in r²SCAN+rVV10 without spin, then relaxed each glass's atoms and volume at 0 K. Springs kept the hot anions from pairing. So fast a quench leaves more disorder than a real glass has, and the composition may really crystallise or unmix.", "cell": "Number 3 of 6. One cell's values scatter about the glass's.", "atoms_in_the_cell": {"B": 18, "O": 65, "Si": 19}, "structure": {"method": "A learned potential's quench, last relaxed in r²SCAN+rVV10 by our DFT code.", "cubic_cell_side_angstrom": 11.185, "positions_angstrom": {"B": [[1.37, 7.93, 2.98], [7.54, 3.17, 7.61], [8.81, 11.18, 2.23], [2.35, 9.17, 10.29], [6.3, 2.96, 3.73], [5.95, 2.6, 9.27], [10.5, 10.28, 5.07], [3.96, 8.34, 6.52], [0.97, 6.2, 4.79], [0.17, 8.22, 10.28], [9.75, 5.74, 5.11], [9.48, 4.07, 11.07], [5.99, 5.99, 1.58], [9.22, 3.5, 5.96], [2.39, 4.73, 9.24], [1.16, 1.31, 1.73], [9.64, 6.28, 10.04], [10.33, 10.54, 7.54]], "O": [[0.48, 10.72, 7.79], [7.53, 8.5, 9.07], [9.88, 9.37, 4.27], [0.79, 0.06, 1.29], [7.26, 2.7, 8.85], [5.09, 9.21, 3.56], [1.53, 3.85, 9.85], [5.44, 7.07, 2.18], [7.31, 2.24, 4.32], [11.08, 5.57, 5.36], [6.39, 3.2, 2.37], [8.49, 6.07, 9.33], [0.57, 1.33, 9.73], [2.2, 5.04, 7.91], [8.19, 3.79, 0.3], [2.91, 10.69, 3.56], [7.8, 10.76, 10.47], [4.57, 0.16, 6.92], [4.43, 5.21, 6.38], [1.51, 8.12, 10.03], [5.88, 6.35, 9.56], [0.63, 8.72, 2.16], [2.71, 8.12, 3.13], [5.27, 5.3, 0.65], [3.42, 5.33, 9.92], [6.15, 9.06, 0.35], [2.47, 1.18, 5.47], [2.17, 10.41, 9.79], [5.27, 0.05, 0.35], [9.98, 5.35, 10.97], [2.49, 1.19, 8.08], [10.47, 7.32, 9.76], [9.78, 2.6, 5.07], [3.27, 8.99, 5.54], [5.3, 8.6, 6.72], [8.93, 3.59, 2.76], [10.31, 3.04, 10.83], [8.83, 3.06, 7.18], [8.92, 4.77, 5.57], [7.01, 6.65, 7.26], [6.99, 10.84, 7.96], [5.33, 3.66, 9.81], [7.61, 8.44, 3.19], [4.88, 10.01, 9.24], [0.49, 10.8, 4.65], [9.6, 10.21, 1.74], [1.4, 1.55, 3.06], [7.25, 5.59, 1.97], [9.23, 6.83, 4.51], [5.29, 1.42, 9.08], [4.1, 2.73, 6.72], [9.49, 10.26, 8.56], [7.48, 0.01, 1.88], [9.33, 0.94, 3.07], [9.89, 10.57, 6.25], [1.31, 2.35, 0.86], [6.56, 3.69, 6.81], [6.05, 7.04, 4.76], [0.74, 6.93, 3.66], [7.81, 8.65, 5.79], [2.19, 6.04, 5.38], [3.33, 7.39, 7.29], [5.31, 3.51, 4.48], [3.44, 8.98, 11.12], [10.9, 9.28, 11.01]], "Si": [[1.41, 0.3, 8.86], [7.96, 10.06, 9.01], [7.21, 6.92, 8.84], [11.12, 9.88, 1.3], [3.01, 5.89, 6.77], [5.44, 0.01, 8.28], [8.85, 2.32, 3.78], [1.79, 0.47, 4.2], [6.79, 10.59, 0.55], [3.4, 1.29, 6.76], [4.81, 9.79, 10.85], [8.66, 8.33, 4.44], [4.99, 5.17, 10.26], [3.52, 9.26, 3.95], [5.13, 3.79, 6.09], [6.53, 7.72, 6.16], [7.67, 4.04, 1.81], [0.69, 2.69, 10.59], [6.07, 7.93, 3.38]]}}, "density": {"method": "The volume that VASP's r²SCAN+rVV10 gave after the learned potential's quench.", "known_error": "It was 4% from the measured density (root mean square) in 45 oxide glasses and dense films.", "g_per_cm3": 2.1}, "thermal_conductivity": {"method": "Calculated by the harmonic theory of Allen and Feldman, in r²SCAN+rVV10 without spin, by our plane-wave PAW DFT code. That relaxed the cell's atoms again at its volume, to 0.003 eV/Å, and found its force constants by perturbation theory, at 500 eV and Γ. They were interpolated to 4×4×4 wavevectors, with the long-ranged forces of the Born charges. A mode's diffusivity sums its couplings to the others by the heat flux, and we gave that sum's delta function a Gaussian's standard deviation of 1.7 meV, which is four spacings of the lower half of the modes. The modes have Bose–Einstein statistics, and the structure is frozen at every temperature. Anharmonicity, the long free paths of sound waves, any electrons' heat and a film's interfaces are left out.", "known_error": "It usually reads low, and it failed its check on films. For about 55 bulk oxide glasses at room temperature, it gave a median 0.8 of the measured value, and 0.65 to 1.1 for eight in ten. About a quarter of those were measured as diffusivities, which we multiplied by our own heat capacities. For 19 oxide and nitride films the median was 0.8 too, but that range was 0.5 to 1.6, and it predicted the changes between one laboratory's films no better than assuming none. In–Zn and In–Ga–Zn oxides read 0.45 to 0.75, and no oxide of Hf or Zr could be checked. Other temperatures are nearly unchecked, and the cold values can be much lower still, as Si₃N₄'s was at 100 K.", "at_300_k_w_per_m_k": 0.735, "along_x_y_and_z_at_300_k_w_per_m_k": [0.925, 0.611, 0.669], "by_temperature_w_per_m_k": {"100 K": 0.371, "150 K": 0.504, "200 K": 0.602, "250 K": 0.676, "300 K": 0.735, "400 K": 0.823, "500 K": 0.883, "600 K": 0.926}}, "dielectric_response": {"method": "Perturbation theory in r²SCAN+rVV10 by our DFT code, on a shifted 2×2×2 mesh, with the ions' part from the harmonic modes at Γ. One soft mode can dominate that part in a cell.", "known_error": "These weren't themselves checked against measurements. In 356 oxide cells both constants were a median 2% above those of a method in VASP, whose static constant erred by about 25% against measured oxides. That one was 1.6 to 1.8 times too high for five of nine films with much La or Zr, and only 0.4 to 0.6 of the four highest measured constants, those of Nb₂O₅, SrTa₂O₆, LaLuO₃ and a bismuth borate.", "electronic_dielectric_constant": 2.16, "static_dielectric_constant": 3.62, "mean_born_charges_e": {"B": 2.27, "O": -1.56, "Si": 3.21}}, "run_times": ["r²SCAN+rVV10 relaxation, perturbation theory with a field and Allen–Feldman sums in our DFT code (102 atoms): 503 s on 16 vCPUs (AMD EPYC)."]}